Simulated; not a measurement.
{"formula": "KBaHg4", "space_group": "Imm2", "property": "Bader charges", "method": {"name": "r²SCAN, with Bader's analysis of the density", "program": "our DFT code", "known_error": "In our tests on over 100 crystals, our DFT code's and VASP's mean charges of an element differed by 0.01 e in the median, and by about 0.3 e at most, in perchlorates, where our DFT code's match a calculation with all the electrons."}, "notes": ["A Bader charge is not an oxidation state: in a salt it's usually smaller, and in an alloy it also counts how the atoms share the space.", "Our own script averages the atoms' charges, and gives any maximum of the density on a bond between two like atoms of a non-metal or metalloid to those atoms.", "Electrons between the atoms, as in an electride, count as an atom's unless the density has a maximum there.", "The values leave out spin–orbit coupling."], "structure": {"cell": {"a": 5.352, "b": 7.99, "c": 8.758}, "sites": [["K", "2a", 0, 0, 0], ["Ba", "2b", 0, 0.5, 0.088], ["Hg", "4d", 0, 0.1911, 0.3784], ["Hg", "4d", 0, 0.2996, 0.7098]], "relaxed_in": "r²SCAN", "starting_structure": "a calculated one from the Open Quantum Materials Database"}, "values": {"mean_charges_e": {"K": 0.74, "Ba": 1.29, "Hg": -0.51}, "mean_basin_volumes_Å3": {"K": 21.6, "Ba": 29.8, "Hg": 33.9}}, "ground_state": {"method": "r²SCAN", "program": "our DFT code", "energy_above_hull_meV_per_atom": 7, "magnetic_order": "none"}, "run_times": {"this_property": ["Our DFT code, r²SCAN single point with Bader charges (6 atoms, 500 k-points): 61 s on 4 vCPUs (Intel Xeon)."]}}